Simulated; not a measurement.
{"formula": "La2MgNbO6", "space_group": "P2_1/c", "property": "infrared spectrum", "method": {"name": "r²SCAN, from the harmonic vibrations at Γ and the Born charges, with those charges from Berry phases, and with the electronic permittivity in HSE06", "program": "dft", "known_error": "In our tests of r²SCAN on 200 measured infrared and Raman lines of 41 crystals, half of the frequencies were within 1.6% and nine in ten within 7%, soft ones worst, but no intensity was compared with a measurement; none of those tests was on a magnet."}, "notes": ["In our tests HSE06's electronic permittivity was 5% below the measured one in MnO, and 7 to 25% below PBEsol+U's in four oxides.", "By symmetry, the optical modes are 12Ag + 12Bg, seen in Raman spectra alone; and 17Au + 16Bu, seen in infrared spectra alone.", "Only a few kinds of bond are examined in naming a mode's motion, so it may also stretch others.", "The lines are at their harmonic, transverse frequencies. Stability away from Γ wasn't calculated. Intensities are areas, averaged over directions and for a mole of the formula as it's written. A relative one has the largest as 100, and is null where symmetry forbids the line. Brackets give the direction of the field that is absorbed. Only the main shares of the kinetic energy are given.", "The remaining notes are on the crystal's structure and ground state.", "r²SCAN can choose the wrong magnetic order, or give one to a crystal that really has none."], "caution": "The crystal's structure or ground state is in some doubt; see the notes after the results.", "values": {"infrared_active_lines": 33, "strongest_line_cm-1": 318, "its_intensity_km_per_mol": 1695, "total_intensity_km_per_mol": 9976, "highest_polar_longitudinal_frequency_cm-1": 677, "lines": [{"frequency_cm-1": 84, "symmetry": "Au (∥ b)", "relative_intensity": 0, "raman_active": false, "kinetic_energy": "La 89%"}, {"frequency_cm-1": 100, "symmetry": "Bg", "relative_intensity": null, "raman_active": true, "kinetic_energy": "La 98%"}, {"frequency_cm-1": 101, "symmetry": "Au (∥ b)", "relative_intensity": 2, "raman_active": false, "kinetic_energy": "La 72%, Nb 20%"}, {"frequency_cm-1": 102, "symmetry": "Ag", "relative_intensity": null, "raman_active": true, "kinetic_energy": "La 96%"}, {"frequency_cm-1": 104, "symmetry": "Bu (⊥ b)", "relative_intensity": 1, "raman_active": false, "kinetic_energy": "La 77%, Nb 21%"}, {"frequency_cm-1": 127, "symmetry": "Ag", "relative_intensity": null, "raman_active": true, "kinetic_energy": "La 82%, O 18%"}, {"frequency_cm-1": 129, "symmetry": "Ag", "relative_intensity": null, "raman_active": true, "kinetic_energy": "La 94%"}, {"frequency_cm-1": 138, "symmetry": "Bg", "relative_intensity": null, "raman_active": true, "kinetic_energy": "La 96%"}, {"frequency_cm-1": 145, "symmetry": "Bu (⊥ b)", "relative_intensity": 35, "raman_active": false, "kinetic_energy": "O 37%, La 35%, Nb 26%"}, {"frequency_cm-1": 152, "symmetry": "Bg", "relative_intensity": null, "raman_active": true, "kinetic_energy": "La 89%"}, {"frequency_cm-1": 159, "symmetry": "Au (∥ b)", "relative_intensity": 32, "raman_active": false, "kinetic_energy": "La 38%, Nb 37%, O 22%"}, {"frequency_cm-1": 161, "symmetry": "Bu (⊥ b)", "relative_intensity": 36, "raman_active": false, "kinetic_energy": "La 38%, O 33%, Nb 25%"}, {"frequency_cm-1": 173, "symmetry": "Au (∥ b)", "relative_intensity": 1, "raman_active": false, "kinetic_energy": "O 34%, La 26%, Nb 25%"}, {"frequency_cm-1": 174, "symmetry": "Bu (⊥ b)", "relative_intensity": 4, "raman_active": false, "kinetic_energy": "Nb 45%, O 24%, La 19%"}, {"frequency_cm-1": 181, "symmetry": "Bg", "relative_intensity": null, "raman_active": true, "kinetic_energy": "O 97%"}, {"frequency_cm-1": 185, "symmetry": "Au (∥ b)", "relative_intensity": 0, "raman_active": false, "kinetic_energy": "Nb 71%, O 24%"}, {"frequency_cm-1": 195, "symmetry": "Ag", "relative_intensity": null, "raman_active": true, "kinetic_energy": "O 77%, La 23%"}, {"frequency_cm-1": 206, "symmetry": "Bg", "relative_intensity": null, "raman_active": true, "kinetic_energy": "O 97%"}, {"frequency_cm-1": 241, "symmetry": "Au (∥ b)", "relative_intensity": 40, "raman_active": false, "kinetic_energy": "O 73%, Nb 19%"}, {"frequency_cm-1": 247, "symmetry": "Bu (⊥ b)", "relative_intensity": 18, "raman_active": false, "kinetic_energy": "O 76%"}, {"frequency_cm-1": 264, "symmetry": "Ag", "relative_intensity": null, "raman_active": true, "kinetic_energy": "O 99%"}, {"frequency_cm-1": 268, "symmetry": "Au (∥ b)", "relative_intensity": 5, "raman_active": false, "kinetic_energy": "O 88%"}, {"frequency_cm-1": 269, "symmetry": "Bu (⊥ b)", "relative_intensity": 11, "raman_active": false, "kinetic_energy": "O 63%, Nb 31%"}, {"frequency_cm-1": 285, "symmetry": "Au (∥ b)", "relative_intensity": 7, "raman_active": false, "kinetic_energy": "O 77%, Nb 18%"}, {"frequency_cm-1": 287, "symmetry": "Ag", "relative_intensity": null, "raman_active": true, "kinetic_energy": "O 98%"}, {"frequency_cm-1": 300, "symmetry": "Bu (⊥ b)", "relative_intensity": 3, "raman_active": false, "kinetic_energy": "O 91%"}, {"frequency_cm-1": 303, "symmetry": "Au (∥ b)", "relative_intensity": 0, "raman_active": false, "kinetic_energy": "Mg 58%, O 28%"}, {"frequency_cm-1": 308, "symmetry": "Bg", "relative_intensity": null, "raman_active": true, "kinetic_energy": "O 94%"}, {"frequency_cm-1": 312, "symmetry": "Ag", "relative_intensity": null, "raman_active": true, "kinetic_energy": "O 99%"}, {"frequency_cm-1": 316, "symmetry": "Au (∥ b)", "relative_intensity": 4, "raman_active": false, "kinetic_energy": "O 58%, Mg 25%"}, {"frequency_cm-1": 318, "symmetry": "Bu (⊥ b)", "relative_intensity": 100, "raman_active": false, "kinetic_energy": "O 55%, Nb 34%"}, {"frequency_cm-1": 321, "symmetry": "Bu (⊥ b)", "relative_intensity": 57, "raman_active": false, "kinetic_energy": "O 51%, Mg 37%"}, {"frequency_cm-1": 326, "symmetry": "Bg", "relative_intensity": null, "raman_active": true, "kinetic_energy": "O 99%"}, {"frequency_cm-1": 333, "symmetry": "Au (∥ b)", "relative_intensity": 12, "raman_active": false, "kinetic_energy": "O 59%, Mg 30%"}, {"frequency_cm-1": 348, "symmetry": "Bu (⊥ b)", "relative_intensity": 8, "raman_active": false, "kinetic_energy": "Mg 79%", "motion": "stretches Mg–O"}, {"frequency_cm-1": 355, "symmetry": "Au (∥ b)", "relative_intensity": 34, "raman_active": false, "kinetic_energy": "Mg 80%, O 17%", "motion": "stretches Mg–O"}, {"frequency_cm-1": 362, "symmetry": "Bu (⊥ b)", "relative_intensity": 33, "raman_active": false, "kinetic_energy": "O 44%, Mg 40%, Nb 16%"}, {"frequency_cm-1": 384, "symmetry": "Bu (⊥ b)", "relative_intensity": 9, "raman_active": false, "kinetic_energy": "Mg 75%, O 18%", "motion": "stretches Mg–O"}, {"frequency_cm-1": 396, "symmetry": "Ag", "relative_intensity": null, "raman_active": true, "kinetic_energy": "O 100%"}, {"frequency_cm-1": 398, "symmetry": "Bg", "relative_intensity": null, "raman_active": true, "kinetic_energy": "O 99%"}, {"frequency_cm-1": 401, "symmetry": "Au (∥ b)", "relative_intensity": 4, "raman_active": false, "kinetic_energy": "O 51%, Mg 33%"}, {"frequency_cm-1": 406, "symmetry": "Bu (⊥ b)", "relative_intensity": 11, "raman_active": false, "kinetic_energy": "O 84%"}, {"frequency_cm-1": 409, "symmetry": "Ag", "relative_intensity": null, "raman_active": true, "kinetic_energy": "O 100%"}, {"frequency_cm-1": 441, "symmetry": "Ag", "relative_intensity": null, "raman_active": true, "kinetic_energy": "O 100%", "motion": "stretches Nb–O and Mg–O"}, {"frequency_cm-1": 447, "symmetry": "Bg", "relative_intensity": null, "raman_active": true, "kinetic_energy": "O 100%", "motion": "stretches Nb–O and Mg–O"}, {"frequency_cm-1": 449, "symmetry": "Ag", "relative_intensity": null, "raman_active": true, "kinetic_energy": "O 99%", "motion": "stretches Nb–O and Mg–O"}, {"frequency_cm-1": 456, "symmetry": "Au (∥ b)", "relative_intensity": 12, "raman_active": false, "kinetic_energy": "O 67%, Mg 30%", "motion": "stretches Mg–O"}, {"frequency_cm-1": 476, "symmetry": "Bg", "relative_intensity": null, "raman_active": true, "kinetic_energy": "O 100%"}, {"frequency_cm-1": 501, "symmetry": "Bu (⊥ b)", "relative_intensity": 0, "raman_active": false, "kinetic_energy": "O 91%", "motion": "stretches Nb–O"}, {"frequency_cm-1": 507, "symmetry": "Au (∥ b)", "relative_intensity": 30, "raman_active": false, "kinetic_energy": "O 93%", "motion": "stretches Nb–O"}, {"frequency_cm-1": 533, "symmetry": "Au (∥ b)", "relative_intensity": 2, "raman_active": false, "kinetic_energy": "O 91%", "motion": "stretches Nb–O"}, {"frequency_cm-1": 535, "symmetry": "Bu (⊥ b)", "relative_intensity": 39, "raman_active": false, "kinetic_energy": "O 94%", "motion": "stretches Nb–O"}, {"frequency_cm-1": 545, "symmetry": "Bu (⊥ b)", "relative_intensity": 31, "raman_active": false, "kinetic_energy": "O 94%", "motion": "stretches Nb–O"}, {"frequency_cm-1": 556, "symmetry": "Au (∥ b)", "relative_intensity": 5, "raman_active": false, "kinetic_energy": "O 85%", "motion": "stretches Nb–O"}, {"frequency_cm-1": 601, "symmetry": "Bg", "relative_intensity": null, "raman_active": true, "kinetic_energy": "O 98%", "motion": "stretches Nb–O and Mg–O"}, {"frequency_cm-1": 647, "symmetry": "Bg", "relative_intensity": null, "raman_active": true, "kinetic_energy": "O 100%", "motion": "stretches Nb–O"}, {"frequency_cm-1": 687, "symmetry": "Ag", "relative_intensity": null, "raman_active": true, "kinetic_energy": "O 100%", "motion": "stretches Nb–O and Mg–O"}]}, "structure": {"cell": {"a": 5.682, "b": 5.663, "c": 9.807, "beta": 125.52}, "sites": [["La", "4e", 0.2433, 0.0525, 0.7513], ["Mg", "2a", 0, 0, 0], ["Nb", "2d", 0.5, 0, 0.5], ["O", "4e", 0.1639, 0.1981, 0.4587], ["O", "4e", 0.2418, 0.7093, 0.4478], ["O", "4e", 0.3405, 0.0119, 0.2517]], "relaxed_in": "r²SCAN", "starting_structure": "a calculated one from the Materials Project"}, "ground_state": {"method": "r²SCAN", "program": "dft", "energy_above_hull_meV_per_atom": 32, "magnetic_order": "ferromagnetic", "kind_of_order_is_decided_in_this_method": false}, "notes_on_the_results": {"notes": ["The Born charges, as means over directions and each element's atoms, are 4.43 for La, 2.45 for Mg, 4.09 for Nb and −2.57 for O. A line's dipole needn't follow from the mean Born charges, since their principal values run from 2.32 to 5.00 for Nb and from −3.69 to −1.74 for O.", "The remaining notes are on the crystal's structure and ground state.", "The magnetic order is undecided, since the lowest states are too close to rank with confidence.", "The gap depends on the order: in r²SCAN and on the same k-points, another state, with opposed spins and no net moment, has a gap that is 0.09 eV wider.", "Without a U, the gap in r²SCAN of a compound with moments on an open d shell can be several times too narrow."]}, "run_times": {"this_property": ["r²SCAN finite-difference Γ-point phonons with their ground state (20 atoms, 150 k-points, spin-polarised): 10 min on 16 vCPUs (AMD EPYC).", "r²SCAN single point with Berry-phase polarisation, 31 runs (20 atoms, 245 k-points, spin-polarised): 13 s to 2.7 min each on 16 vCPUs, summing to 53 min.", "HSE06 single point (20 atoms, 36 k-points, spin-polarised): 30 s on 16 vCPUs (AMD EPYC).", "HSE06 DFPT permittivity and Born charges with their ground state (20 atoms, 36 k-points, further k-points of its own for the field's response, spin-polarised): 5.0 min on 32 vCPUs (Intel Xeon).", "Together these used 20 vCPU-hours."]}}